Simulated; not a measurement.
{"formula": "Ba2MgRuO6", "space_group": "Fm-3m", "property": "band gap", "method": {"name": "HSE06, without phonons or spin–orbit coupling", "program": "The DFT code, with its own PAW data", "known_error": "In our one test on a magnet of a 4d or 5d metal HSE06's gap was about 2 eV wider than the measured one, and in 44 magnetic insulators of 3d metals it missed by 0.7 eV on average."}, "notes": ["The remaining notes are on the crystal's structure and ground state.", "Without a U, r²SCAN can turn an insulating oxide or halide with moments into a metal.", "r²SCAN can give a metal moments that are too large, or that the real one lacks, and can choose the wrong order."], "caution": "Some of these results are doubtful; see the notes after them.", "structure": {"cell": {"a": 8.055}, "sites": [["Ba", "8c", 0.25, 0.25, 0.25], ["Mg", "4a", 0, 0, 0], ["Ru", "4b", 0.5, 0.5, 0.5], ["O", "24e", 0.2607, 0, 0]], "relaxed_in": "r²SCAN", "starting_structure": "a calculated one from the Alexandria database"}, "values": {"band_gap_eV": 0.82, "gap_type": null, "least_direct_gap_eV": null}, "ground_state": {"method": "r²SCAN", "program": "dft", "energy_above_hull_meV_per_atom": 0, "band_gap_eV": 0.0, "magnetic_order": "ferromagnetic"}, "notes_on_the_results": {"notes": ["By itself the majority spin has a gap of 0.82 eV, and the minority spin one of 1.67.", "The band edges were sought over the whole zone, but the least direct gap wasn't.", "HSE06's state is the lowest that the DFT code found in a search among other orbitals, spin states and valences, in the ground state's cell and magnetic order.", "It lies 24 meV per atom below the state that HSE06 reaches without a search, which has no gap.", "Its electrons have less symmetry than the structure, which wasn't relaxed in that state.", "A distortion would probably widen the gap.", "The search can miss a lower state, and doesn't try orders of the charges or orbitals that need a larger cell.", "The gap is from a k-mesh of 125 points, and changes by under 1% on one of 343.", "HSE06 can hold up moments and open a false gap in a compound of a 4d or 5d metal that is really a metal, as many ruthenates and molybdates are.", "The structure was relaxed as a metal's, since r²SCAN leaves it no gap.", "The remaining notes are on the crystal's structure and ground state.", "The Ru ions lie on a symmetry axis and, by a rough count from the net moment, may have their d level partly filled. Uniform strains that split it led to no clearly lower state, but no run started from a Jahn–Teller distortion that alternates from ion to ion. So r²SCAN could have missed a gap that needs such a distortion, or an order of the orbitals or charges.", "The ground state leaves out spin–orbit coupling, which is strong on Ru, and can change or remove the moments, and with them the order and any gap."]}, "run_times": {"this_property": ["HSE06 single point (10 atoms, 5×5×5 k-mesh, spin-polarised): 24 s on 16 vCPUs (Intel Xeon).", "HSE06 search for a lower state of the electrons (10 atoms, 5×5×5 k-mesh, spin-polarised): 11 min on 16 vCPUs (Intel Xeon).", "HSE06 single point with a search for the band edges (10 atoms, 5×5×5 k-mesh, spin-polarised): 25 s on 16 vCPUs (Intel Xeon).", "HSE06 single point with a search for the band edges, on a denser k-mesh (10 atoms, 7×7×7 k-mesh, spin-polarised): 66 s on 16 vCPUs (Intel Xeon).", "Together these used 3.4 vCPU-hours."]}}